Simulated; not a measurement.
{"material": "P6₃/mmc Tm(0001) on R-3m PdCoO₂(01-12)", "family": "joints between two conductors", "design": {"substrate": "PdCoO2", "film": "Tm", "fit": 1}, "method": "One abrupt interface between two stoichiometric slabs in vacuum, at 0 K, with the film strained to the substrate. Indices are on the axes of each space group's standard setting. Each crystal was relaxed beforehand in r²SCAN+rVV10 in VASP. The learned potential PET-MAD ranked its faces and endings, and with D3 chose the arrangement, and but for magnetic metals and some other magnets set the film's thinning and inner displacements and each slab's far face, which DFT holds as they are. On earlier builds of our DFT code (PAW, 480 eV, dipole correction), r²SCAN+rVV10 first relaxed up to 6 Å on each side of the interface, and the same atoms of each slab alone, for up to three pairs of endings. The values are those of the pair with the highest work of separation less the cost of its two cuts, which is the potential's.", "check_against_measurements": {"summary": "The works were compared with published values for 30 pairs. The 6 pairs of solid elements, whose values rest on estimated surface energies, were 0.27 J/m² off (root mean square), but the 24 of a metal on a carbide, nitride or boride, mostly measured as liquid drops and then raised by 28% (the median by which the solid metals' calculated surface energies exceed their liquids' measured surface tensions), were 1.3 J/m² too high on average, and their differences hardly beat predicting none (1.15 against 1.26 J/m²). The work functions of 41 faces, nearly all of elements, were 0.31 eV off, and 0.11 eV too low on average. Works between other compounds, and the distance, are unchecked. About a fifth of the library was added after this comparison: most of its magnets, ordered alloys and semimetals, every crystal of over 24 atoms, and those with Pr, Nd or a noble gas.", "properties": {"work of separation": {"bar": "missed, with an error in a change of 1.18 J/m², against a bar of 0.45 and 1.44 for predicting no change", "least_change_taken_as_resolved": "1.45 J/m²"}, "contact potential": {"bar": "missed, with an error in a change of 0.41 eV, against a bar of 0.30 and 0.82 for predicting no change", "least_change_taken_as_resolved": "0.45 eV"}}}, "warnings": ["Nothing tests how far the two crystals would react in time, or whether this interface could be grown. Other faces, endings or oxygen contents can give very different values."], "caution": "Some of these results are doubtful; see the notes after them.", "substrate": {"formula": "PdCoO2", "space_group": "R-3m", "lattice_lengths_A": [2.817, 2.817, 17.74], "face": "(01-12)", "cells_in_the_ending": 1, "outer_planes_before_relaxing": "O, PdCo at 0.5 Å, O at 1.1 Å, O at 2.4 Å", "on_the_relaxed_bare_face": "each element's outermost atom lies at a depth of 0.0 Å for O, 0.5 Å for Co and 0.6 Å for Pd", "bare_work_function_eV": 4.97}, "film": {"formula": "Tm", "space_group": "P6_3/mmc", "lattice_lengths_A": [3.548, 3.548, 5.491], "face": "(0001)", "cells_in_the_ending": 1, "outer_planes_before_relaxing": "Tm, Tm at 2.7 Å", "note": "The lattice lengths are the unstrained crystal's, and the bare levels the strained film's.", "bare_work_function_eV": 3.42}, "fit": "8 cells of Tm(0001) on 5 of PdCoO₂(01-12), with [1-100] along [01-1-1], in 86.4 Å² and 140 atoms; the film is strained by −0.2% and −0.8% in the plane and +0.5% along its normal", "values": {"work_of_separation_J_per_m2": 4.39, "shortest_distance_across_A": 2.02, "contact_potential_eV": -1.54}, "standard_errors": {}, "definitions": {"work_of_separation_J_per_m2": "The energy to part the interface into two relaxed slabs, with the film still strained.", "shortest_distance_across_A": "The shortest distance between an atom of the substrate and one of the film.", "contact_potential_eV": "The film's work function less the substrate's, on the bare faces that join."}, "search": ["the learned potential PET-MAD, with D3's dispersion, relaxed 32 placings, and has a work of separation of 4.07 J/m² for this one", "PdCoO₂ ends, before relaxing and in one cell of its face, in O, PdCo at 0.5 Å, O at 1.1 Å, O at 2.4 Å", "Tm ends, before relaxing and in one cell of its face, in Tm, Tm at 2.7 Å", "the potential has no spin, and was given Y in place of Tm"], "other_endings": [], "bonding": "shortest distance across 2.02 Å (Tm–O, the film's atom first); contacts within 1.17 times their covalent radii and 0.7 Å of both atoms' shortest: Tm–O 18.5 per nm² at 2.02–2.81 Å, Tm–Co 10.4 per nm² at 2.50–2.78 Å, Tm–Pd 5.8 per nm² at 2.68–2.78 Å", "structure": {"cell_A": [[0.0, 6.133, 0.0], [-14.085, 0.0, 0.0], [0.0, 0.0, 38.4]], "symbols": "O Co Pd O O Co Pd O O Co Pd O O Co Pd O O Co Pd O O Co Pd O O Co Pd O O Co Pd O O Co Pd O O Co Pd O O Co Pd O O Co Pd O O Co Pd O O Co Pd O O Co Pd O O Co Pd O O Co Pd O O Co Pd O O Co Pd O O Co Pd O O Co Pd O O Co Pd O O Co Pd O O Co Pd O O Co Pd O Tm Tm Tm Tm Tm Tm Tm Tm Tm Tm Tm Tm Tm Tm Tm Tm Tm Tm Tm Tm Tm Tm Tm Tm Tm Tm Tm Tm Tm Tm Tm Tm Tm Tm Tm Tm Tm Tm Tm Tm", "substrate_atoms": 100, "positions_from_the_learned_potential_A": [[-9.86, 2.37, 7.3], [-11.27, 3.41, 7.84], [-9.86, 0.48, 7.87], [-9.86, 4.63, 8.28], [-11.27, 3.05, 9.64], [-9.86, 4.19, 10.14], [-11.27, 1.12, 10.17], [-11.27, 5.32, 10.68], [-9.86, 3.7, 11.98], [-11.27, 4.84, 12.51], [-9.86, 1.77, 12.51], [-9.85, 5.98, 13.0], [-11.27, 4.4, 14.32], [-9.86, 5.54, 14.81], [-11.27, 2.47, 14.78], [-11.27, 0.56, 15.24], [-9.91, 5.09, 16.65], [-11.27, 0.16, 17.14], [-9.85, 3.15, 17.13], [-9.89, 1.24, 17.66], [-7.04, 2.37, 7.3], [-8.45, 3.41, 7.84], [-7.04, 0.48, 7.87], [-7.04, 4.63, 8.28], [-8.45, 3.05, 9.64], [-7.04, 4.19, 10.14], [-8.45, 1.12, 10.17], [-8.45, 5.32, 10.68], [-7.04, 3.7, 11.98], [-8.45, 4.84, 12.51], [-7.04, 1.77, 12.51], [-7.03, 5.98, 13.06], [-8.44, 4.37, 14.33], [-7.03, 5.5, 14.89], [-8.43, 2.44, 14.81], [-8.44, 0.53, 15.32], [-7.1, 4.98, 16.81], [-8.54, 0.03, 17.24], [-7.08, 2.91, 17.26], [-7.22, 0.95, 18.18], [-4.23, 2.37, 7.3], [-5.63, 3.41, 7.84], [-4.22, 0.48, 7.87], [-4.22, 4.63, 8.28], [-5.63, 3.05, 9.64], [-4.23, 4.19, 10.14], [-5.63, 1.12, 10.17], [-5.63, 5.32, 10.68], [-4.22, 3.7, 11.98], [-5.63, 4.84, 12.51], [-4.23, 1.77, 12.51], [-4.23, 5.98, 13.08], [-5.63, 4.36, 14.36], [-4.23, 5.5, 14.93], [-5.62, 2.41, 14.88], [-5.63, 0.51, 15.46], [-4.22, 4.98, 16.87], [-5.7, 6.05, 17.45], [-4.23, 2.89, 17.32], [-4.22, 0.91, 18.27], [-1.41, 2.37, 7.3], [-2.82, 3.41, 7.84], [-1.41, 0.48, 7.87], [-1.41, 4.63, 8.28], [-2.82, 3.05, 9.64], [-1.41, 4.19, 10.14], [-2.82, 1.12, 10.17], [-2.82, 5.32, 10.68], [-1.41, 3.7, 11.98], [-2.82, 4.84, 12.51], [-1.41, 1.77, 12.51], [-1.42, 5.98, 13.06], [-2.82, 4.36, 14.36], [-1.42, 5.5, 14.88], [-2.83, 2.42, 14.88], [-2.82, 0.51, 15.45], [-1.35, 4.98, 16.81], [-2.75, 6.05, 17.45], [-1.37, 2.92, 17.25], [-1.23, 0.96, 18.16], [-12.68, 2.37, 7.3], [-14.08, 3.41, 7.84], [-12.67, 0.48, 7.87], [-12.67, 4.63, 8.28], [-14.08, 3.05, 9.64], [-12.68, 4.19, 10.14], [-14.08, 1.12, 10.17], [-14.08, 5.32, 10.68], [-12.68, 3.7, 11.98], [0.0, 4.84, 12.51], [-12.68, 1.77, 12.51], [-12.68, 5.98, 13.0], [-0.01, 4.38, 14.33], [-12.68, 5.54, 14.81], [-0.02, 2.44, 14.81], [-0.02, 0.53, 15.32], [-12.62, 5.1, 16.65], [-14.0, 0.04, 17.23], [-12.68, 3.16, 17.14], [-12.65, 1.24, 17.65], [-13.0, 1.74, 31.1], [-11.24, 0.7, 28.31], [-13.0, 1.73, 25.4], [-11.24, 0.66, 22.52], [-13.19, 1.51, 19.68], [-2.44, 1.74, 31.1], [-0.68, 0.7, 28.31], [-2.44, 1.73, 25.4], [-0.72, 0.68, 22.6], [-2.57, 1.7, 19.67], [-0.68, 4.81, 31.1], [-13.0, 3.77, 28.31], [-0.68, 4.79, 25.4], [-13.01, 3.79, 22.35], [-0.87, 4.75, 19.21], [-5.96, 1.74, 31.1], [-4.2, 0.7, 28.31], [-5.96, 1.73, 25.4], [-4.2, 0.69, 22.65], [-5.86, 1.7, 19.67], [-4.2, 4.81, 31.1], [-2.44, 3.77, 28.31], [-4.2, 4.79, 25.4], [-2.44, 3.79, 22.45], [-4.21, 4.81, 19.3], [-9.48, 1.74, 31.1], [-7.72, 0.7, 28.31], [-9.48, 1.73, 25.4], [-7.68, 0.68, 22.61], [-9.31, 1.53, 19.67], [-7.72, 4.81, 31.1], [-5.96, 3.77, 28.31], [-7.72, 4.79, 25.4], [-5.95, 3.79, 22.45], [-7.54, 4.76, 19.22], [-11.24, 4.81, 31.1], [-9.48, 3.77, 28.31], [-11.24, 4.79, 25.4], [-9.47, 3.78, 22.35], [-11.24, 4.51, 19.15]], "relaxed_positions_A": [[-9.86, 2.37, 7.3], [-11.27, 3.41, 7.84], [-9.86, 0.48, 7.87], [-9.86, 4.63, 8.28], [-11.27, 3.05, 9.64], [-9.86, 4.19, 10.14], [-11.27, 1.12, 10.17], [-11.27, 5.32, 10.68], [-9.86, 3.7, 11.98], [-11.27, 4.84, 12.51], [-9.86, 1.77, 12.51], [-9.85, 5.98, 13.0], [-11.27, 4.38, 14.31], [-9.86, 5.53, 14.81], [-11.27, 2.44, 14.75], [-11.27, 0.55, 15.24], [-9.93, 5.07, 16.63], [-11.27, 0.11, 17.22], [-9.87, 3.13, 17.08], [-9.89, 1.23, 17.59], [-7.04, 2.37, 7.3], [-8.45, 3.41, 7.84], [-7.04, 0.48, 7.87], [-7.04, 4.63, 8.28], [-8.45, 3.05, 9.64], [-7.04, 4.19, 10.14], [-8.45, 1.12, 10.17], [-8.45, 5.32, 10.68], [-7.04, 3.7, 11.98], [-8.45, 4.84, 12.51], [-7.04, 1.77, 12.51], [-7.03, 5.98, 13.05], [-8.45, 4.36, 14.33], [-7.03, 5.5, 14.88], [-8.42, 2.42, 14.78], [-8.43, 0.52, 15.31], [-7.1, 4.96, 16.8], [-8.56, -0.01, 17.25], [-7.1, 2.89, 17.25], [-7.24, 0.96, 18.17], [-4.23, 2.37, 7.3], [-5.63, 3.41, 7.84], [-4.22, 0.48, 7.87], [-4.22, 4.63, 8.28], [-5.63, 3.05, 9.64], [-4.23, 4.19, 10.14], [-5.63, 1.12, 10.17], [-5.63, 5.32, 10.68], [-4.22, 3.7, 11.98], [-5.63, 4.84, 12.51], [-4.23, 1.77, 12.51], [-4.23, 5.98, 13.07], [-5.63, 4.34, 14.35], [-4.23, 5.49, 14.92], [-5.62, 2.39, 14.85], [-5.63, 0.5, 15.44], [-4.23, 4.96, 16.87], [-5.71, 6.05, 17.45], [-4.23, 2.88, 17.32], [-4.22, 0.94, 18.25], [-1.41, 2.37, 7.3], [-2.82, 3.41, 7.84], [-1.41, 0.48, 7.87], [-1.41, 4.63, 8.28], [-2.82, 3.05, 9.64], [-1.41, 4.19, 10.14], [-2.82, 1.12, 10.17], [-2.82, 5.32, 10.68], [-1.41, 3.7, 11.98], [-2.82, 4.84, 12.51], [-1.41, 1.77, 12.51], [-1.42, 5.98, 13.05], [-2.82, 4.34, 14.35], [-1.42, 5.5, 14.88], [-2.83, 2.4, 14.85], [-2.82, 0.5, 15.44], [-1.36, 4.96, 16.8], [-2.74, 6.05, 17.45], [-1.35, 2.89, 17.25], [-1.21, 0.96, 18.17], [-12.68, 2.37, 7.3], [-14.08, 3.41, 7.84], [-12.67, 0.48, 7.87], [-12.67, 4.63, 8.28], [-14.08, 3.05, 9.64], [-12.68, 4.19, 10.14], [-14.08, 1.12, 10.17], [-14.08, 5.32, 10.68], [-12.68, 3.7, 11.98], [0.0, 4.84, 12.51], [-12.68, 1.77, 12.51], [-12.68, 5.98, 13.0], [-0.01, 4.36, 14.33], [-12.67, 5.53, 14.81], [-0.03, 2.42, 14.78], [-0.02, 0.52, 15.31], [-12.61, 5.07, 16.63], [-13.97, -0.01, 17.25], [-12.67, 3.14, 17.08], [-12.65, 1.23, 17.59], [-13.02, 1.74, 30.76], [-11.26, 0.7, 27.97], [-13.02, 1.73, 25.06], [-11.26, 0.63, 22.3], [-13.27, 1.47, 19.5], [-2.46, 1.74, 30.76], [-0.7, 0.7, 27.97], [-2.46, 1.73, 25.06], [-0.73, 0.7, 22.41], [-2.6, 1.7, 19.56], [-0.7, 4.81, 30.76], [-13.02, 3.77, 27.97], [-0.7, 4.79, 25.06], [-13.03, 3.76, 22.21], [-0.92, 4.77, 19.11], [-5.98, 1.74, 30.76], [-4.22, 0.7, 27.97], [-5.98, 1.73, 25.06], [-4.22, 0.73, 22.44], [-5.84, 1.7, 19.56], [-4.22, 4.81, 30.76], [-2.46, 3.77, 27.97], [-4.22, 4.79, 25.06], [-2.46, 3.82, 22.28], [-4.22, 4.83, 19.2], [-9.5, 1.74, 30.76], [-7.74, 0.7, 27.97], [-9.5, 1.73, 25.06], [-7.71, 0.7, 22.41], [-9.25, 1.48, 19.5], [-7.74, 4.81, 30.76], [-5.98, 3.77, 27.97], [-7.74, 4.79, 25.06], [-5.97, 3.82, 22.28], [-7.53, 4.77, 19.11], [-11.26, 4.81, 30.76], [-9.5, 3.77, 27.97], [-11.26, 4.79, 25.06], [-9.49, 3.76, 22.21], [-11.26, 4.53, 19.04]], "largest_force_eV_per_A": 0.053}, "notes_on_the_results": {"warnings": ["The 4f electrons of Tm are held in the core, as for a trivalent atom. The earlier builds, which ran the first relaxations and any first HSE06 run, had pslibrary's PAW files with an added f projector that was set by agreement with VASP."]}, "run_times": ["structure search with the learned potential PET-MAD and D3 (140 atoms): 206 s on 16 vCPUs (Intel Xeon).", "r²SCAN+rVV10 relaxation of a slab in our DFT code, 3 runs (40 to 140 atoms): 187 to 1,484 s each on 16 vCPUs (AMD EPYC).", "r²SCAN+rVV10 single point of a slab in our DFT code, 3 runs (40 to 140 atoms): 38 to 462 s each on 16 vCPUs (AMD EPYC, Intel Xeon).", "r²SCAN+rVV10 single point of a slab in our DFT code, 2 runs (100 to 140 atoms): 75 to 291 s each on 16 vCPUs (AMD EPYC).", "r²SCAN+rVV10 single point of a slab in our DFT code (40 atoms): 321 s on 8 vCPUs (Intel Xeon)."]}